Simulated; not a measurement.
{"material": "amorphous C₈₆Si₁₄ at 2.275 g/cm³", "family": "covalent amorphous films", "design": {"base": "C", "second": "Si", "second_percent": 14, "third": null, "third_percent": 0, "fourth": null, "fourth_percent": 0, "packing": 74}, "nominal_atomic_percent": {"C": 86.0, "Si": 14.0}, "method": "One cell of this glass, which learned potentials quenched from the melt and DFT then relaxed. One cell's values scatter about the glass's. Springs hindered gas molecules from forming while it was hot, and where there is Si they also hinder any O from bonding to C or H. The density is an input. So fast a quench leaves far more dangling bonds than a real film has, and the composition may really crystallise or unmix. VASP then calculated the cells in r²SCAN+rVV10 at one k-point, without spin. A cell counts as relaxed if no force is over 0.15 eV/Å. A learned potential proposes how the ions follow a strain or a field, and directions in which it slides are pinned. That can leave one cell's modulus a fifth too high. The moduli are Voigt's averages, an upper bound. Neighbours are counted within 0.4 Å of the sum of their covalent radii but not across four-membered rings, and their means are over the atoms other than hydrogen. The mean bond length averages each kind of bond's median, and leaves out bonds to hydrogen. The formation energy is from the elements' crystals and molecules, whose runs had their own cutoff and k-meshes, with no correction. The electrons' responses are plain r²SCAN's. The spectrum is of independent electrons on a finer mesh, with the empty bands raised by HSE06's shift. The index is at 633 nm, from ε∞ in a finite field, with that spectrum's dispersion. A defect's absorption can pull a cell's index below √ε∞.", "check_against_measurements": {"summary": "Against measurements on deposited films, at their measured densities, this method's mean error, and its root-mean-square error in a change, were: Young's modulus 15% high and 31% (9 cases, and 4 with no value); index 31% high and 76% (10 cases, and 7 with no value); dielectric constant κ 4% low and 23% (13 cases, and 1 with no value). Over amorphous materials of all sorts, they were 1% high and 2% for 50 bond lengths, and 1% high and 13% for 53 coordination numbers. The index did no better than predicting no change. No formation energy or thermal conductivity was compared.", "properties": {"Young's modulus": {"bar": "missed, with an error in a change of 31%, against a bar of 22% and 143% for predicting no change", "least_change_taken_as_resolved": "37%"}, "dielectric constant κ": {"bar": "missed, with an error in a change of 23%, against a bar of 15% and 40% for predicting no change", "least_change_taken_as_resolved": "27%"}, "mean bond length": {"bar": "missed, with an error in a change of 2.7% among films, against a bar of 2% and 22% for predicting no change", "least_change_taken_as_resolved": "4%"}, "mean coordination number": {"bar": "missed, with an error in a change of 13% (15% among films), against a bar of 10% and 69% for predicting no change", "least_change_taken_as_resolved": "17%"}}, "failed": {"refractive index": "an error in a change of 76%, against a bar of 3.5% and 18% for predicting no change"}}, "atoms_in_the_cell": {"C": 86, "Si": 14}, "density_g_per_cm3": 2.275, "youngs_modulus_gpa": 206.109, "mean_coordination": 3.24, "mean_bond_length_angstrom": 1.59, "formation_energy_ev_per_atom": 0.511, "pressure_gpa": 0.466, "bulk_modulus_gpa": 131.946, "shear_modulus_gpa": 83.132, "hse06_gap_between_levels_at_gamma_ev": 0.332, "failures": ["It gave no response to a field. Its gap in r²SCAN is under 0.25 eV, which is too narrow for a finite field."], "structure_from_the_learned_potential": {"cubic_cell_side_angstrom": 10.135, "positions_angstrom": {"C": [[9.863, 8.225, 5.13], [7.462, 7.512, 8.764], [6.025, 1.467, 2.601], [3.278, 6.453, 8.14], [7.729, 8.322, 3.715], [0.869, 6.204, 8.995], [7.746, 3.544, 10.025], [8.339, 0.875, 3.318], [2.28, 0.675, 6.249], [1.313, 4.076, 4.949], [8.959, 8.905, 4.282], [9.987, 6.873, 5.399], [7.519, 6.935, 3.786], [8.596, 6.678, 8.833], [1.274, 8.776, 0.051], [3.958, 10.109, 1.855], [8.588, 2.248, 3.291], [1.024, 6.663, 6.273], [4.63, 1.242, 2.37], [9.876, 2.694, 3.402], [5.597, 4.398, 3.594], [6.205, 5.861, 7.434], [7.039, 0.413, 2.9], [3.524, 1.921, 3.002], [4.111, 3.727, 9.319], [5.485, 9.428, 8.174], [4.021, 9.472, 0.51], [6.53, 5.711, 1.187], [5.047, 5.346, 6.716], [1.178, 0.074, 5.479], [5.067, 0.552, 5.404], [7.044, 1.036, 8.968], [8.254, 1.3, 9.607], [3.0, 4.114, 10.086], [0.462, 0.675, 4.449], [2.151, 5.294, 1.87], [6.736, 9.201, 3.081], [1.507, 0.146, 0.598], [4.123, 7.18, 1.37], [4.308, 0.253, 8.145], [4.216, 5.921, 0.716], [2.847, 8.581, 7.134], [8.603, 5.636, 7.93], [5.404, 4.2, 9.629], [6.466, 3.303, 9.375], [3.128, 9.953, 7.086], [9.905, 7.022, 9.367], [2.385, 0.311, 1.883], [0.196, 0.967, 0.469], [1.062, 4.433, 1.812], [5.463, 5.334, 0.37], [5.192, 8.081, 7.981], [6.246, 7.109, 8.128], [3.582, 8.17, 0.524], [3.621, 0.133, 9.514], [8.967, 9.18, 9.702], [9.194, 0.352, 9.991], [2.16, 6.731, 9.029], [4.12, 4.262, 3.695], [2.225, 1.302, 2.797], [0.91, 3.39, 0.787], [2.341, 7.905, 9.875], [0.813, 8.901, 5.794], [3.829, 7.731, 7.758], [1.612, 8.04, 6.53], [6.144, 2.066, 8.723], [4.797, 1.757, 8.047], [3.353, 3.083, 3.747], [1.958, 3.236, 10.031], [9.325, 0.093, 3.979], [3.075, 5.16, 0.814], [1.061, 1.853, 3.725], [7.694, 8.843, 9.109], [4.806, 9.671, 4.777], [3.684, 5.59, 7.001], [7.484, 5.237, 7.244], [8.694, 2.539, 10.056], [2.353, 2.145, 9.048], [2.078, 2.829, 4.599], [3.775, 2.572, 8.683], [10.028, 2.345, 0.558], [2.481, 0.807, 9.729], [4.481, 7.17, 2.789], [2.702, 2.099, 5.903], [6.73, 9.807, 8.716], [10.094, 8.32, 9.846]], "Si": [[5.623, 4.049, 5.452], [0.122, 4.434, 3.394], [6.114, 6.14, 2.921], [7.983, 4.689, 1.313], [3.143, 5.899, 3.434], [0.02, 3.483, 6.239], [8.774, 5.821, 4.495], [7.903, 4.066, 5.87], [1.484, 2.124, 7.347], [4.875, 8.927, 3.146], [0.239, 5.324, 7.555], [6.886, 3.111, 2.838], [2.323, 5.523, 5.593], [4.576, 2.129, 6.157]]}}, "structure_relaxed_by_dft": {"cubic_cell_side_angstrom": 10.135, "positions_angstrom": {"C": [[9.86, 8.235, 5.123], [7.453, 7.497, 8.778], [6.049, 1.465, 2.563], [3.267, 6.463, 8.142], [7.73, 8.329, 3.686], [0.865, 6.189, 9.008], [7.768, 3.531, 10.036], [8.358, 0.871, 3.259], [2.273, 0.693, 6.25], [1.297, 4.096, 4.936], [8.972, 8.909, 4.232], [9.962, 6.882, 5.423], [7.485, 6.942, 3.828], [8.585, 6.65, 8.864], [1.269, 8.764, 0.075], [3.958, 10.085, 1.879], [8.6, 2.255, 3.271], [0.984, 6.682, 6.317], [4.65, 1.258, 2.345], [9.889, 2.7, 3.38], [5.608, 4.395, 3.583], [6.196, 5.844, 7.434], [7.055, 0.411, 2.847], [3.54, 1.962, 2.951], [4.117, 3.733, 9.33], [5.488, 9.422, 8.174], [4.037, 9.447, 0.531], [6.554, 5.735, 1.205], [5.03, 5.352, 6.7], [1.181, 0.086, 5.455], [5.046, 0.579, 5.371], [7.053, 1.033, 8.957], [8.281, 1.292, 9.579], [3.01, 4.109, 10.103], [0.492, 0.677, 4.403], [2.147, 5.324, 1.862], [6.759, 9.191, 3.025], [1.507, 0.124, 0.605], [4.127, 7.161, 1.395], [4.308, 0.263, 8.147], [4.242, 5.905, 0.74], [2.825, 8.6, 7.166], [8.585, 5.588, 7.987], [5.425, 4.215, 9.626], [6.483, 3.306, 9.375], [3.133, 9.968, 7.096], [9.894, 6.994, 9.399], [2.407, 0.294, 1.88], [0.204, 0.957, 0.482], [1.052, 4.453, 1.809], [5.491, 5.348, 0.373], [5.193, 8.074, 7.972], [6.242, 7.096, 8.122], [3.596, 8.143, 0.518], [3.639, 0.139, 9.534], [8.966, 9.162, 9.716], [9.208, 0.349, 9.98], [2.155, 6.716, 9.04], [4.111, 4.284, 3.702], [2.243, 1.355, 2.739], [0.91, 3.4, 0.804], [2.343, 7.882, 9.909], [0.799, 8.916, 5.794], [3.819, 7.743, 7.767], [1.579, 8.065, 6.574], [6.155, 2.072, 8.719], [4.789, 1.758, 8.046], [3.347, 3.108, 3.725], [1.959, 3.235, 10.042], [9.355, 0.089, 3.91], [3.079, 5.166, 0.824], [1.086, 1.875, 3.692], [7.694, 8.826, 9.127], [4.816, 9.647, 4.809], [3.668, 5.593, 6.994], [7.472, 5.199, 7.273], [8.718, 2.532, 10.046], [2.354, 2.143, 9.072], [2.079, 2.843, 4.573], [3.775, 2.571, 8.706], [10.033, 2.338, 0.574], [2.488, 0.809, 9.747], [4.481, 7.175, 2.808], [2.687, 2.126, 5.897], [6.729, 9.801, 8.723], [10.09, 8.301, 9.869]], "Si": [[5.603, 4.064, 5.425], [0.097, 4.46, 3.379], [6.111, 6.139, 2.939], [7.999, 4.696, 1.298], [3.117, 5.918, 3.445], [0.031, 3.472, 6.25], [8.754, 5.839, 4.519], [7.904, 4.067, 5.877], [1.477, 2.113, 7.365], [4.905, 8.919, 3.175], [0.209, 5.324, 7.566], [6.925, 3.127, 2.82], [2.302, 5.553, 5.608], [4.571, 2.144, 6.145]]}}, "run_times": ["melt and quenches on learned NEPs in LAMMPS, and an anneal on PET-MAD-S 1.6, 6 runs (100 atoms): 5,472 to 5,688 s each on 4 vCPUs (AMD EPYC).", "r²SCAN+rVV10 relaxation in VASP, 5 runs (100 atoms): 320 to 1,696 s each on 16 vCPUs (AMD EPYC).", "a step, with no result, 4 runs: 55 to 59 s each on 16 vCPUs (AMD EPYC, Intel Xeon).", "r²SCAN+rVV10 elastic constants in VASP, 5 runs (100 atoms): 490 to 1,400 s each on 16 vCPUs (AMD EPYC, Intel Xeon).", "HSE06 levels in VASP, 4 runs (100 atoms): 88 to 134 s each on 16 vCPUs (AMD EPYC).", "r²SCAN optical spectrum in VASP, 4 runs (100 atoms): 214 to 356 s each on 16 vCPUs (AMD EPYC, Intel Xeon)."]}